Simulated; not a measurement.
{"material": "Two layers of MoSiGeN₄ (N–Si–N–Mo–N–Ge–N from the bottom), parallel", "series": ["One layer on MoSiGeN₄ (N–Si–N–Mo–N–Ge–N from the bottom), parallel, on a common lattice: the upper layer changes", "MoSiGeN₄ (N–Si–N–Mo–N–Ge–N from the bottom) on one layer, parallel, on a common lattice: the lower layer changes"], "method": "Plane-wave PAW DFT in VASP, with static nuclei and a dipole correction, for a free-standing stack. It's relaxed in r²SCAN+rVV10 at 550 eV and 15×15 k-points, and again in each of rev-vdW-DF2, optB86b-vdW and LDA, on that method's own lattice. The lattice is the lone layer's. HSE06-D3(BJ) gives single points on the r²SCAN+rVV10 structures, at 450 eV and 6×6 k-points. Levels are generalised Kohn–Sham ones, on the mesh and the lines of symmetry, or for HSE06 on its mesh and at the main method's edges and valleys. Spin–orbit coupling is left out unless it's named, and starts with spin were tried in r²SCAN+rVV10. Each layer's type of structure is assumed, and it may never have been made in that form. The whole upper layer is shifted along the cell's long diagonal, and at each shift only its mean place in the plane is held. Each stacking keeps its symmetry, which in the hollows is threefold. Barriers and stresses are read from a Fourier series through those energies and slopes. Real bilayers switch by moving their walls, so the barrier gives no coercive field. The FFT grids are set by hand, so that compared runs share them, and VASP warns wherever one is under its accurate size.", "definitions": "In the eclipsed stacking the facing anions lie over each other, and the hollow ones are a third and two thirds of the cell's long diagonal from it. A stacking's letters are its planes' sites from the bottom, with capitals for the anions and a space between layers. Two layers are parallel if the sites run the same way from the first plane of each to its second. The binding energy is against the layers alone on the same lattice, per area of one interface, and a spacing is between the facing planes of atoms. The potential's step is the electrostatic potential in the vacuum above less that below, and so is positive where the dipole points up. An electron's vacuum level is that much higher below than above. The polarisation is the dipole per area, which is ε₀ times the step. The moved electrons are those that cross the middle of a gap as the layers are put together.", "known_errors": ["Against measurements, r²SCAN+rVV10's mean absolute error, as a share of their mean, is 16% for the steps of BN's and four dichalcogenides' parallel stacks of 2 to 6 layers (chiefly Wang et al., arXiv:2108.07659, and Cao et al., arXiv:2407.20303; 14 values, mostly too low; 18% in changes between like cases, with 13 of 16 the right way; mark met); 2.8% for a BN bilayer's steps up to 1.7 GPa (arXiv:2609.30491; 5 values, mostly too high; 13% in changes between like cases, with 10 of 10 the right way; mark met); 6% for the splittings at K between the layers of WSe₂ (2 values; 36% in changes between like cases, with 1 of 1 the right way; mark met); 7% for bilayers' shear modes (10 values, mostly too low; 29% in changes between like cases, with 4 of 4 the right way; mark met); 6% for their breathing modes (7 values, mostly too low; 48% in changes between like cases, with 5 of 5 the right way; mark met); 51% for a shear wall's width in WS₂ (Weston et al., arXiv:1911.12664, who don't define it; 1 value, too high; mark missed); 0.3% for hexagonal layers' lattice constants, against their bulk crystals' (11 values, mostly too high; 2.2% in changes between like cases, with 53 of 53 the right way; mark met); 1.6% for the distances between layers' middles, against their bulk crystals' (13 values, mostly too high; 3.4% in changes between like cases, with 67 of 67 the right way; mark met). The marks are our own, and were set beforehand.", "Barriers and binding energies weren't checked against measurements. In an early sample of these bilayers, the bridge's energy differs from the RPA's by 6% (40 cases, and 30% at worst) in r²SCAN+rVV10, and by 77% (40 cases, mostly above, and 124% at worst) in HSE06-D3(BJ). Neither the RPA nor HSE06-D3(BJ) has its own spacings, on which that energy depends steeply.", "The LDA has no long-range dispersion. Its binding energies in an early sample of bilayers differ from r²SCAN+rVV10's by 34% (144 cases, mostly below, and 50% at worst).", "In an early sample, Quantum ESPRESSO differs from VASP by 7% (47 cases, mostly below, and at worst −9.9 against +1.9 mV) in the step, and 11% (56 cases, mostly below, and 18% at worst) in the bridge's energy. Each such percentage is the sum of the differences' sizes over the sum of the values'. A later case can differ by more than the sample's worst.", "A Janus layer's own step differs between the codes through Quantum ESPRESSO's potentials, which were made for PBE. In one MoSSe layer its step is 11% under VASP's with PseudoDojo's and 5% over with SG15's, while harder potentials move VASP's by under 2%.", "Band edges and gaps weren't checked against measurements. These methods' gaps, HSE06's included, are usually under a free layer's quasiparticle gap."], "layers_from_the_bottom": [{"layer": "MoSiGeN₄ (N–Si–N–Mo–N–Ge–N from the bottom)", "structure": "of MoSi₂N₄'s type", "r²SCAN+rVV10": {"own_lattice_constant_A": 2.942, "strain_percent": 0.0, "size_of_its_own_step_V": 0.527}}], "symmetry": "The two hollow stackings aren't related by symmetry, so they can differ in energy, and their dipoles needn't be opposite.", "lattice_constant_A": {"r²SCAN+rVV10": 2.942, "rev-vdW-DF2": 2.955, "optB86b-vdW": 2.953, "LDA": 2.927}, "binding_energy_in_the_lower_hollow_meV_per_A2": {"r²SCAN+rVV10": 27.11, "LDA": 9.98}, "stackings": {"first hollow": {"sites": "AbBcBbA BcCaCcB", "spacing_A": {"r²SCAN+rVV10": 2.939, "rev-vdW-DF2": 2.96, "optB86b-vdW": 2.946, "LDA": 2.947}, "potential's_step_mV": {"r²SCAN+rVV10": -953.5, "rev-vdW-DF2": -958.2, "optB86b-vdW": -950.8, "LDA": -938.9, "HSE06-D3(BJ)": -965.8}, "upward_force_left_on_the_upper_layer_eV_per_A_per_cell": {"HSE06-D3(BJ)": -0.059}, "electrons_moved_up_1e12_per_cm2": {"r²SCAN+rVV10": [-1.95]}, "shear_mode_of_rigid_layers_per_cm": {"r²SCAN+rVV10": 17.0, "rev-vdW-DF2": 15.6, "optB86b-vdW": 15.9, "LDA": 15.1}, "breathing_mode_of_rigid_layers_per_cm": {"r²SCAN+rVV10": 31.2, "rev-vdW-DF2": 29.2, "optB86b-vdW": 29.8, "LDA": 26.0}, "gap_eV": {"r²SCAN+rVV10": 1.05, "rev-vdW-DF2": 0.925, "rev-vdW-DF2 with spin–orbit coupling": 0.921, "optB86b-vdW": 0.936, "LDA": 0.922, "HSE06": 1.448}, "valence_and_conduction_edges_against_the_vacuum_above_eV": {"r²SCAN+rVV10": [-5.809, -4.759], "rev-vdW-DF2": [-5.943, -5.019], "rev-vdW-DF2 with spin–orbit coupling": [-5.944, -5.023], "optB86b-vdW": [-5.901, -4.965], "LDA": [-5.897, -4.975], "HSE06": [-6.177, -4.729]}, "their_places": {"r²SCAN+rVV10": ["Γ, with 2% and 98% on the layers from the bottom", "K, with 100% and 0% on the layers from the bottom"], "rev-vdW-DF2 with spin–orbit coupling": ["Γ, with 3% and 97% on the layers from the bottom", "K, with 100% and 0% on the layers from the bottom"], "HSE06": ["Γ, with 2% and 98% on the layers from the bottom", "K, with 100% and 0% on the layers from the bottom"]}}, "second hollow": {"sites": "AbBcBbA CaAbAaC", "energy_over_the_first_hollow_meV_per_cell": {"r²SCAN+rVV10": -4.76, "rev-vdW-DF2": -5.54, "optB86b-vdW": -5.63, "LDA": -6.39, "HSE06-D3(BJ)": -7.35}, "spacing_A": {"r²SCAN+rVV10": 2.916, "rev-vdW-DF2": 2.919, "optB86b-vdW": 2.906, "LDA": 2.887}, "potential's_step_mV": {"r²SCAN+rVV10": -1195.2, "rev-vdW-DF2": -1201.3, "optB86b-vdW": -1198.7, "LDA": -1200.8, "HSE06-D3(BJ)": -1205.5}, "upward_force_left_on_the_upper_layer_eV_per_A_per_cell": {"HSE06-D3(BJ)": -0.068}, "electrons_moved_up_1e12_per_cm2": {"r²SCAN+rVV10": [2.76]}, "shear_mode_of_rigid_layers_per_cm": {"r²SCAN+rVV10": 18.5, "rev-vdW-DF2": 17.6, "optB86b-vdW": 17.9, "LDA": 17.9}, "breathing_mode_of_rigid_layers_per_cm": {"r²SCAN+rVV10": 30.6, "rev-vdW-DF2": 29.3, "optB86b-vdW": 29.8, "LDA": 26.7}, "gap_eV": {"r²SCAN+rVV10": 0.811, "rev-vdW-DF2": 0.685, "rev-vdW-DF2 with spin–orbit coupling": 0.682, "optB86b-vdW": 0.691, "LDA": 0.662, "HSE06": 1.21}, "valence_and_conduction_edges_against_the_vacuum_above_eV": {"r²SCAN+rVV10": [-5.812, -5.001], "rev-vdW-DF2": [-5.947, -5.262], "rev-vdW-DF2 with spin–orbit coupling": [-5.948, -5.266], "optB86b-vdW": [-5.905, -5.214], "LDA": [-5.9, -5.238], "HSE06": [-6.18, -4.97]}, "their_places": {"r²SCAN+rVV10": ["Γ, with 1% and 99% on the layers from the bottom", "K, with 100% and 0% on the layers from the bottom"], "rev-vdW-DF2 with spin–orbit coupling": ["Γ, with 2% and 98% on the layers from the bottom", "K, with 100% and 0% on the layers from the bottom"], "HSE06": ["Γ, with 1% and 99% on the layers from the bottom", "K, with 100% and 0% on the layers from the bottom"]}}, "bridge": {"sites": "midway between the hollows", "energy_over_the_first_hollow_meV_per_cell": {"r²SCAN+rVV10": 12.4, "LDA": 8.59, "HSE06-D3(BJ)": 15.7}, "spacing_A": {"r²SCAN+rVV10": 3.02, "LDA": 3.032}, "potential's_step_mV": {"r²SCAN+rVV10": -1062.5, "LDA": -1049.6, "HSE06-D3(BJ)": -1073.8}, "upward_force_left_on_the_upper_layer_eV_per_A_per_cell": {"HSE06-D3(BJ)": -0.058}}, "eclipsed": {"sites": "AbBcBbA AbBcBbA", "energy_over_the_first_hollow_meV_per_cell": {"r²SCAN+rVV10": 69.47, "rev-vdW-DF2": 57.32, "optB86b-vdW": 60.17, "LDA": 43.79, "HSE06-D3(BJ)": 91.43}, "spacing_A": {"r²SCAN+rVV10": 3.466, "rev-vdW-DF2": 3.459, "optB86b-vdW": 3.439, "LDA": 3.578}, "potential's_step_mV": {"r²SCAN+rVV10": -1045.1, "rev-vdW-DF2": -1043.9, "optB86b-vdW": -1038.6, "LDA": -1029.6, "HSE06-D3(BJ)": -1055.9}, "upward_force_left_on_the_upper_layer_eV_per_A_per_cell": {"HSE06-D3(BJ)": -0.057}}}, "sliding_between_the_hollows": {"change_in_the_step_from_the_first_to_the_second_mV": {"r²SCAN+rVV10": -241.7, "rev-vdW-DF2": -243.2, "optB86b-vdW": -247.9, "LDA": -261.8, "HSE06-D3(BJ)": -239.7}, "half_the_change_in_polarisation_pC_per_m": {"r²SCAN+rVV10": 1.07, "rev-vdW-DF2": 1.077, "optB86b-vdW": 1.097, "LDA": 1.159, "HSE06-D3(BJ)": 1.061}, "methods_agree_on_that_change's_sign": "yes", "methods_agree_on_the_lower_hollow": "yes", "barrier_from_the_lower_hollow_meV_per_cell": {"r²SCAN+rVV10": 17.25, "LDA": 15.13}, "barrier_from_the_lower_hollow_meV_per_A2": {"r²SCAN+rVV10": 2.3, "LDA": 2.038}, "barrier_from_the_higher_hollow_meV_per_cell": {"r²SCAN+rVV10": 12.49, "LDA": 8.73}, "largest_shear_stress_out_of_the_lower_hollow_MPa": {"r²SCAN+rVV10": 654.0, "rev-vdW-DF2": 574.0, "optB86b-vdW": 595.0, "LDA": 576.0}}, "r²SCAN+rVV10_along_the_long_diagonal": {"shift_from_the_eclipsed_stacking_A": [0.0, 0.849, 1.699, 2.123, 2.548, 2.973, 3.397, 4.247], "energy_meV_per_cell": [69.47, 41.15, 0.0, 7.38, 12.4, 4.17, -4.76, 40.52], "spacing_A": [3.466, 3.205, 2.939, 2.964, 3.02, 2.95, 2.916, 3.202], "potential's_step_mV": [-1045.1, -1027.7, -953.5, -984.8, -1062.5, -1152.7, -1195.2, -1074.3]}, "r²SCAN+rVV10_structure_in_the_second_hollow": {"cell_A": [[2.548, -1.4711, 0.0], [2.548, 1.4711, 0.0], [0.0, 0.0, 32.0]], "fractional_positions": {"N": "0.0000 0.0000 0.2310; 0.3333 0.3333 0.3002; 0.3333 0.3333 0.3770; 0.0000 0.0000 0.4544; 0.6667 0.6667 0.5456; 0.0000 0.0000 0.6146; 0.0000 0.0000 0.6915; 0.6667 0.6667 0.7690", "Si": "0.3333 0.3333 0.2459; 0.0000 0.0000 0.5603", "Mo": "0.6667 0.6667 0.3387; 0.3333 0.3333 0.6531", "Ge": "0.3333 0.3333 0.4349; 0.0000 0.0000 0.7493"}}, "run_times": ["r²SCAN+rVV10 relaxation in VASP, 6 runs (7 to 14 atoms): 151 to 1,635 s each on 16 vCPUs (AMD EPYC).", "r²SCAN+rVV10 relaxation in VASP, 6 runs (14 atoms): 613 to 1,491 s each on 32 vCPUs (AMD EPYC, Intel Xeon).", "r²SCAN+rVV10 single point and bands in VASP, 2 runs (14 atoms): 320 to 366 s each on 32 vCPUs (AMD EPYC, Intel Xeon).", "r²SCAN+rVV10 single points in VASP, 2 runs (14 atoms): 1,172 to 1,388 s each on 16 vCPUs (AMD EPYC, Intel Xeon).", "rev-vdW-DF2 relaxation in VASP, 2 runs (7 atoms): 205 to 372 s each on 8 vCPUs (AMD EPYC).", "rev-vdW-DF2 relaxation in VASP, 8 runs (14 atoms): 542 to 969 s each on 16 vCPUs (AMD EPYC, Intel Xeon).", "rev-vdW-DF2 single point and bands in VASP, 2 runs (14 atoms): 230 to 246 s each on 32 vCPUs (AMD EPYC, Intel Xeon).", "rev-vdW-DF2 single point and bands with spin–orbit coupling in VASP, 2 runs (14 atoms): 1,743 to 2,115 s each on 32 vCPUs (AMD EPYC).", "rev-vdW-DF2 single points in VASP, 2 runs (14 atoms): 655 to 948 s each on 16 vCPUs (AMD EPYC, Intel Xeon).", "optB86b-vdW relaxation in VASP, 2 runs (7 atoms): 205 to 383 s each on 8 vCPUs (AMD EPYC).", "optB86b-vdW relaxation in VASP, 8 runs (14 atoms): 345 to 1,257 s each on 16 vCPUs (AMD EPYC).", "optB86b-vdW single point and bands in VASP, 2 runs (14 atoms): 140 to 208 s each on 32 vCPUs (AMD EPYC).", "optB86b-vdW single points in VASP, 2 runs (14 atoms): 715 to 800 s each on 16 vCPUs (AMD EPYC).", "LDA relaxation in VASP, 2 runs (7 atoms): 58 to 186 s each on 8 vCPUs (Intel Xeon).", "LDA relaxation in VASP, 8 runs (14 atoms): 274 to 1,455 s each on 16 vCPUs (AMD EPYC, Intel Xeon).", "LDA single point and bands in VASP, 2 runs (14 atoms): 107 to 261 s each on 32 vCPUs (AMD EPYC).", "LDA single points in VASP, 2 runs (14 atoms): 690 to 807 s each on 16 vCPUs (AMD EPYC).", "HSE06-D3(BJ) single point in VASP, 4 runs (14 atoms): 1,037 to 3,540 s each on 32 vCPUs (AMD EPYC).", "r²SCAN+rVV10 single points with spin in VASP, 2 runs (14 atoms): 1,139 to 1,242 s each on 16 vCPUs (AMD EPYC, Intel Xeon).", "r²SCAN+rVV10 single points of the layers, together and alone, in VASP, 2 runs (14 atoms): 522 to 743 s each on 16 vCPUs (AMD EPYC)."]}